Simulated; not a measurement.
{"formula": "TaV(PO4)3", "space_group": "R3c", "property": "lattice thermal conductivity", "of": {"temperature_K": 300}, "method": {"name": "harmonic phonons by finite displacements in r²SCAN+U", "program": "Our DFT code for the forces and phonopy 4.13 for the interpolation, with our own scripts for the force constants and sums", "known_error": "In our tests of r²SCAN, 11 of 136 crystals with a measured structure had an imaginary mode, and in 7 crystals whose lowest mode was at 20i to 73i cm⁻¹, VASP's lay within 9 cm⁻¹ of it."}, "notes": ["The values leave out spin–orbit coupling.", "The remaining notes are on the crystal's structure and ground state.", "r²SCAN+U can choose the wrong magnetic order, or give one to a crystal that really has none.", "A U can give moments to a compound with one d electron that really has none, as it does the metal SrVO₃, and VO₂, whose ions really pair."], "caution": "Some of these results are doubtful; see the notes after them.", "values": {"conductivity_W_per_m_K": null}, "structure": {"cell": {"a": 8.6, "c": 21.62}, "sites": [["Ta", "6a", 0, 0, -0.0014], ["V", "6a", 0, 0, 0.2181], ["P", "18b", 0.0561, 0.3777, 0.2775], ["O", "18b", 0.0201, 0.1931, 0.5531], ["O", "18b", 0.0357, 0.1933, 0.27], ["O", "18b", 0.1565, 0.4661, 0.6166], ["O", "18b", 0.1657, 0.467, 0.335]], "relaxed_in": "r²SCAN+U (U = 1 eV on V)", "starting_structure": "a guess, made by putting other elements into another crystal's structure, and relaxing or resizing it with learned potentials"}, "ground_state": {"method": "r²SCAN+U", "program": "our DFT code", "energy_above_hull_meV_per_atom": 0, "magnetic_order": "ferromagnetic", "kind_of_order_is_decided_in_this_method": false}, "notes_on_the_results": {"notes": ["No conductivity was calculated, since the Boltzmann equation needs every phonon to be real.", "There are imaginary modes at 4 of the 4 wavevectors that were calculated. The lowest calculated mode is 920i cm⁻¹ at Γ. It has 93% of its kinetic energy on O. O moves furthest. So the crystal, as calculated, would distort at 0 K. But the noise in the force constants is put at 3.11 eV/Å², far above the usual. With a Hubbard U that can mean that the slightest shifts rearrange the electrons, so that the forces aren't proportional to them. The size of that frequency then means little.", "With a Hubbard U, so large an imaginary mode, beside unusually noisy force constants, probably means that the electrons' calculated state is itself unstable, or nearly so, to an order of charges or orbitals that its cell or symmetry leaves out. It then doesn't show that the real crystal distorts. So none of its frequencies counts as a value.", "The remaining notes are on the crystal's structure and ground state.", "The magnetic order is undecided, since the lowest states are too close to rank with confidence.", "The gap depends on the order: in r²SCAN+U and on the same k-points, another state, with opposed spins and no net moment, has a gap that is 0.15 eV wider."]}, "run_times": {"this_property": ["Our DFT code, r²SCAN+U single point, 154 runs (spin-polarised): from 29 s (34 atoms, 4×4×4 k-mesh) to 7.6 min (68 atoms, 32 k-points) on 16 vCPUs, summing to 11 h.", "Our DFT code, PBEsol+U single point, 2 runs (34 atoms, 3×3×3 k-mesh, spin-polarised): 26 to 27 s each on 4 vCPUs (AMD EPYC).", "Our DFT code, PBEsol+U single point, 2 runs (34 atoms, spin-polarised): 18 s (108 k-points) and 25 s (128 k-points) on 16 vCPUs (AMD EPYC).", "Our DFT code, PBEsol+U search for the lowest filling of the orbitals (34 atoms, 9 k-points, spin-polarised, light settings): 5.2 min on 4 vCPUs (AMD EPYC).", "Our DFT code, PBEsol+U relaxation (34 atoms, 50 k-points, spin-polarised, 7 steps): 30 s on 16 vCPUs (AMD EPYC).", "Our DFT code, PBEsol+U single point with band energies, 2 runs (34 atoms, 108 k-points, spin-polarised): 29 s (bands at 11 k-points) and 45 s (bands at 50 k-points) on 16 vCPUs (AMD EPYC).", "Our DFT code, PBEsol+U DFPT permittivity and Born charges with their ground state (34 atoms, 4×4×4 k-mesh, 4×4×4 k-mesh for the field's response in a reduced basis, spin-polarised): 6.5 min on 16 vCPUs (AMD EPYC).", "phonopy, phonon spectrum and thermal properties from given force constants (34 atoms): 11 s on 4 vCPUs (AMD EPYC).", "phonopy, phonon density of states from given force constants (34 atoms): 5 s on 4 vCPUs (AMD EPYC).", "Together these used 176 vCPU-hours."]}}